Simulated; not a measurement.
{"formula": "V4Cr3Fe2", "space_group": "P-3m1", "property": "magnetocrystalline anisotropy and orbital moments", "method": {"name": "r²SCAN with spin–orbit coupling, in the projected form, by second variation, summed by tetrahedra", "program": "dft", "known_error": "On 20 ferromagnetic metals in our tests, given their measured structures and orders, it had the measured easy direction for 16 and the anisotropy constant within a factor of two for 10, but another order can reverse its sign. r²SCAN has no unique form for spins that can tilt. On 60 random magnets with small cells, in the DFT code but with smearing, older PAW data and coarser k-meshes, the spin–orbit part in its multicollinear form, which we trust less, differed from the projected form's by a median of 21%, and had the other sign for 6. In the projected form, second variation came within 10% of self-consistent runs for 56 of the 58 of those that had both."}, "notes": ["The anisotropy is for 0 K, and includes the dipolar energy. We haven't tested the orbital moments against measurements.", "The remaining notes are on the crystal's structure and ground state.", "r²SCAN puts the magnetic metals Cr, Fe and Co too low in energy beside many of their compounds, so one that has been made can seem unstable, most of all where that element is among its competing phases.", "r²SCAN can give a metal moments that are too large, or that the real one lacks, and can choose the wrong order."], "values": {"anisotropy_constant_MJ_per_m3": 0.2, "anisotropy_energy_meV_per_magnetic_atom": 0.016, "easy_axis": "c", "direction_is_clear_of_the_k_point_error": true, "orbital_moments_μB": {"spins along c": {"V1": -0.023, "V2": -0.026, "Cr1": -0.003, "Cr2": -0.009, "Fe": 0.041}, "spins along a": {"V1": -0.02, "V2": -0.024, "Cr1": -0.006, "Cr2": -0.01, "Fe": 0.04}}}, "structure": {"cell": {"a": 4.156, "c": 7.664}, "sites": [["V", "2c", 0, 0, 0.3315], ["V", "2d", "1/3", "2/3", 0.1089], ["Cr", "1a", 0, 0, 0], ["Cr", "2d", "1/3", "2/3", 0.4417], ["Fe", "2d", "1/3", "2/3", 0.779]], "relaxed_in": "r²SCAN", "starting_structure": "a calculated one from the Alexandria database"}, "ground_state": {"method": "r²SCAN", "program": "dft", "energy_above_hull_meV_per_atom": 46, "magnetic_order": "antiferromagnetic"}, "notes_on_the_results": {"notes": ["In the calculated order, spins are opposed in all of the Fe–V2 pairs at 2.53 Å and in all of the Cr1–V1 pairs at 2.54 Å. An element's sites are numbered as they come in the structure. The real crystal's pattern can be another.", "Spin–orbit coupling is added to the collinear state by second variation. In r²SCAN the spin moments within atomic spheres are V1 ±1.47, V2 ±1.51, Cr1 ±1.79, Cr2 ±2.18, Fe ±2.30 μB. The magnetic atoms are taken to be those of V1, V2, Cr1, Cr2 and Fe.", "The easy axis is c. Spins at right angles to it, along a, cost 0.0157 meV per magnetic atom more, so K = 0.197 MJ/m³, to within about 0.009 from the k-points and how they are summed.", "In meV per magnetic atom, the energy along a less that along c is made of +0.0150 from spin–orbit coupling in second variation with smearing, +0.0015 from removing the smearing and −0.0008 from the dipolar fields between the atoms (without a sample's shape). Half the change in each element's spin–orbit energy is V +0.0038, Cr +0.0053, Fe +0.0056. That splits what two elements cause together equally between them, and would add up to the first part if second order were exact.", "Orbital moments are means over a site's atoms, projected on orthogonalised (Löwdin) atomic orbitals, in second variation, and positive where parallel to the atom's spin.", "The dipolar part is summed over the spin density of the run without spin–orbit coupling. It leaves out each atom's field on itself, taking an atom to be all the points that lie nearest to it. With touching spheres as the atoms, it would be −0.0007 meV per magnetic atom, in place of −0.0008.", "In its projected form, r²SCAN sees the spin density only along the direction that is being tested, so a tilt of the spins away from that direction has no exchange field.", "The finest k-mesh has 1,800 points. The directions' energies are summed on it by tetrahedra, which have no smearing but converge more slowly with the k-mesh. The density, the spin and orbital moments and the elements' shares have a Gaussian smearing of 0.1 eV. The PAW data and the cutoff, of 561 eV, are the defaults of the DFT code."]}, "run_times": {"this_property": ["r²SCAN single point (18 atoms, 225 k-points, spin-polarised): 39 s on 4 vCPUs (Intel Xeon).", "NumPy and SciPy, dipolar sum over the spin density: 13 s on 4 vCPUs (Intel Xeon).", "r²SCAN single point with force-theorem magnetic anisotropy, continued from the converged state (18 atoms, 225 k-points, 1,800-point k-mesh for the non-self-consistent bands, spin-polarised): 9.3 min on 4 vCPUs (Intel Xeon).", "Together these used 41 vCPU-minutes."]}}